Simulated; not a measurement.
{"formula": "BaPtAl3", "space_group": "I4mm", "property": "optical response and colour of a metal", "method": {"name": "r²SCAN", "program": "dft", "known_error": "In our tests on 21 metals, its reflectance near 633 nm missed the measured one by 4 percentage points in the median, but by 19 to 28 in copper, TiN and AuAl₂, and in an earlier test by 38 in VN."}, "notes": ["The spectrum is that of independent particles, without local fields or spin–orbit coupling. The free electrons' damping isn't calculated, but taken as 0.1 eV. The transitions between bands are smeared by 0.1 eV, and their lifetimes, which would smooth peaks and dips, are left out.", "A reflectance is a flat surface's at normal incidence, and the colour is that of its mirror reflection in daylight. They and ε are means over polarisations. The film is free-standing and has that mean ε, and the sunlight is AM1.5G. The sphere is far smaller than the wavelength, and a value for a range is a mean over photon energy.", "The lowest plasmon is taken as the first energy at which ε₁ rises through zero with an ε₂ under 2, or under 5 if that zero is sharp. The strongest peak of energy loss can lie far higher. Over 8 eV ε₁ often grazes zero, so the plasmon can be many eV wide, and another zero could have counted. Its energy hasn't been tested against measurement."], "structure": {"cell": {"a": 4.485, "c": 11.039}, "sites": [["Ba", "2a", 0, 0, 0], ["Pt", "2a", 0, 0, 0.3664], ["Al", "2a", 0, 0, 0.6021], ["Al", "4b", 0, 0.5, 0.2534]], "relaxed_in": "r²SCAN", "starting_structure": "a calculated one from the Open Quantum Materials Database"}, "values": {"unscreened_plasma_energy_of_free_electrons_eV": 4.82, "least_unscreened_plasma_energy_over_polarisations_eV": 4.2, "polarisation_of_plasmon_and_onset": "across c", "lowest_plasmon_eV": 12.04, "interband_onset_eV": null, "reflectance_percent": {"450 nm": 49, "550 nm": 61, "633 nm": 67, "650 nm": 67}, "permittivity_at_633_nm": {"ε1": -11, "ε2": 15}, "interband_ε2": {"0.5 eV": 41, "0.75 eV": 41, "1 eV": 50, "1.25 eV": 34, "1.5 eV": 23, "2 eV": 14, "3 eV": 9.2, "5 eV": 6.3}, "plasmonic_quality_−ε1/ε2_at_633_nm": 0.74, "colour_CIELAB": {"L*": 82, "a*": 2, "b*": 11, "C*": 11}, "sunlight_absorbed_by_an_opaque_piece_percent": 35, "daylight_through_a_10_nm_film_percent": 34, "width_of_hyperbolic_range_eV": 0.0, "absorption_of_a_small_sphere_in_water_um2_per_um3": {"400 to 700 nm": 23, "700 to 1350 nm": 4.4}, "mean_interband_ε2_from_800_to_2500_nm": 39}, "ground_state": {"method": "r²SCAN", "program": "dft", "energy_above_hull_meV_per_atom": 98, "magnetic_order": "none"}, "notes_on_the_results": {"notes": ["The free electrons' plasma energy is 4.82 eV (5.1 across c and 4.2 along c). The plasmon is given for light polarised across c, where the crystal conducts best. With the transitions between bands, the lowest plasmon lies at 12.04 eV, where that polarisation's ε₁ rises through zero and ε₂, with the free electrons' part, is 0.87.", "Up to 8 eV, the mean ε₂ of the transitions between bands has a local peak of 50 at 1.0 eV. For light polarised across c, the ε₂ of the transitions between bands is already over 1 at 0.3 eV, the lowest energy that is looked at, so no onset is given. A clear window, in which it stays under 1 just above the plasmon, is looked for only where the plasmon lies under 5 eV.", "At 633 nm, depending on the polarisation, it reflects 69% across c and 62% along c, a contrast of 7 points.", "The absorption of a small sphere of it in water has no strong, clear peak between 0.5 and 5 eV, but rises to 86 μm² per μm³ by 5 eV. The sphere's plasmon needs ε₁ near −3.5 and a small ε₂.", "From 3.91 eV to 4.21 eV, ε₁ is negative for one polarisation and positive for another, and that is the widest of several such stretches. But to count as hyperbolic it has to be larger in size than ε₂ in both, and no such range is 0.05 eV wide. Within that stretch it comes nearest at 4.12 eV, where ε is −2.0 + 8.2i across c and 0.14 + 8.7i along c."]}, "run_times": {"this_property": ["r²SCAN single point with independent-particle optics (5 atoms, 512 k-points, 62 bands, k·p interpolation between the k-points): 64 s on 4 vCPUs (Intel Xeon)."]}}